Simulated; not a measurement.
{"formula": "La2CrAl3", "space_group": "R-3m", "property": "magnetic moments under pressure", "method": {"name": "r²SCAN, from cells of slightly less and more volume with the shape and atoms relaxed, at 0 K", "program": "dft", "known_error": "In our tests of r²SCAN on three strongly magnetic metals, the net moment's fall with pressure was within 12% of the measured one in two of them, but three times too small in YFe₂, and in 29 crystals whose d ln m/d ln V was 1 or more, another meta-GGA found no magnetic order in half, and typically differed by a factor of two in the rest."}, "notes": ["The remaining notes are on the crystal's structure and ground state.", "r²SCAN puts the magnetic metals Cr, Fe and Co too low in energy beside many of their compounds, so one that has been made can seem unstable, most of all where that element is among its competing phases.", "r²SCAN can give a metal moments that are too large, or that the real one lacks, and can choose the wrong order."], "values": {"log_moment_slope_with_log_volume": 0.54, "hydrostatic_bulk_modulus_GPa": 66.4}, "structure": {"cell": {"a": 5.842, "c": 13.706}, "sites": [["La", "6c", 0, 0, 0.3793], ["Cr", "3a", 0, 0, 0], ["Al", "9d", 0.5, 0, 0.5]], "relaxed_in": "r²SCAN", "starting_structure": "a guess, made by putting other elements into a structure that a learned potential had relaxed, and scaling its cell"}, "ground_state": {"method": "r²SCAN", "program": "dft", "energy_above_hull_meV_per_atom": 29, "magnetic_order": "antiferromagnetic"}, "notes_on_the_results": {"notes": ["With 2% less and more volume (steps of 0.02 in ln V), and the shape and atoms relaxed, in the same magnetic order, the pressure changes by +1.38 and −1.28 GPa, which is a bulk modulus of 66.4 GPa. Each 1% of volume changes a by 0.35% and c by 0.30%.", "The integral of the spin density's size, which is 0.90 μB per atom, changes by −1.10% when squeezed and by +1.07% when stretched, so d ln m/d ln V is 0.54."]}, "run_times": {"this_property": ["r²SCAN relaxation in a fixed cell, 5 runs (12 atoms, 392 k-points, spin-polarised): from 14 s to 20 s (both of those: 3 steps) on 16 vCPUs, summing to 83 s."]}}